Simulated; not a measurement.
{"formula": "LaNiO2", "space_group": "P4/mmm", "property": "magnetic ground state among collinear orders", "method": {"name": "r²SCAN", "program": "dft", "known_error": "On oxides and halides that come out as metals without a U in our tests, it told rightly whether a magnet has a net moment or is an antiferromagnet in 25 of 44, and gave moments to 32 of 38 that have no magnetic order. Its competing phases and elements may have used one too. Put on one zero, their energies agreed within 0.13 meV per atom in nine of ten, but about one magnetic run in fifty ended in another state."}, "notes": ["The moments are spins alone, and a site's is that within a sphere whose radius is about 0.4 of its atom's shortest bond.", "Without a U, r²SCAN can turn an insulating oxide or halide with moments into a metal.", "r²SCAN can give a metal moments that are too large, or that the real one lacks, and can choose the wrong order."], "caution": "Some of these results are doubtful; see the notes after them.", "values": {"magnetic_order": "antiferromagnetic", "kind_of_order_is_decided_in_this_method": true, "net_moment_μB_per_formula_unit": 0.0, "site_moments_μB": {"Ni": [0.97, -0.97]}, "list_of_orders": [{"order": "the ground state's order (spins opposed in none of the Ni–Ni pairs at 3.38 Å and all at 3.95 Å)", "energy_meV_per_magnetic_atom": -73}, {"order": "spins opposed in all of the Ni–Ni pairs at 3.38 Å and all at 3.95 Å", "energy_meV_per_magnetic_atom": -68}, {"order": "spins opposed in half of the Ni–Ni pairs at 3.38 Å and all at 3.95 Å", "energy_meV_per_magnetic_atom": -66}, {"order": "spins opposed in all of the Ni–Ni pairs at 3.38 Å and half at 3.95 Å", "energy_meV_per_magnetic_atom": -29}, {"order": "parallel spins", "energy_meV_per_magnetic_atom": 0}]}, "structure": {"cell": {"a": 3.955, "c": 3.359}, "sites": [["La", "1a", 0, 0, 0], ["Ni", "1d", 0.5, 0.5, 0.5], ["O", "2e", 0, 0.5, 0.5]], "relaxed_in": "r²SCAN", "starting_structure": "a calculated one from the Materials Project"}, "measured": ["Measurements find no magnetic order, down to 0.24 K, by nuclear magnetic resonance, on a powder (though G-type and stripe-type order aren't wholly excluded; Zhao et al., arXiv:2104.11187, 2021)."], "ground_state": {"method": "r²SCAN", "program": "dft", "energy_above_hull_meV_per_atom": 145}, "notes_on_the_results": {"notes": ["By their coarse meshes of k-points, the list's energies can be several meV off.", "Spins are parallel out to 3.36 Å, and opposed in all of the Ni–Ni pairs at 3.96 Å and in all at 5.19 Å. The spins form alternating (110) layers, 2.8 Å apart. The pairs that O bridges at over 140° are Ni–O–Ni at 3.96 Å (180°), all opposed.", "This is the lowest state found from ten collinear starts. The list's distances and energies, per Ni, are from rougher runs with fewer k-points, on the structure relaxed from parallel spins. With the two compared states relaxed and with the full k-points, this state lies 76 meV per Ni below parallel spins. The list leaves out further states, from −26 up."]}}